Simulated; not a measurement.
{"formula": "SrFeGe2", "space_group": "P2_1/m", "property": "plasma frequency and Fermi velocity", "method": {"name": "r²SCAN", "program": "The DFT code and BoltzTraP2 26.3.1", "known_error": "In our tests on 28 metals, its plasma frequencies missed the measured ones by 13% in the median and were mostly too high, most of all in the magnets Fe and FeSn, at 1.7 and 2.6 times the measured."}, "notes": ["BoltzTraP2 interpolated the bands from 464 irreducible k-points. The sums over the Fermi surface are at 300 K, without spin–orbit coupling. The plasma frequency is Drude's, unscreened. All electrons are taken to have one mean free path λ, which isn't calculated. Correlations that make electrons heavier are left out.", "These are the figures of the magnetic order that is given, and can change much with that order.", "The remaining notes are on the crystal's structure and ground state.", "r²SCAN puts the magnetic metals Cr, Fe and Co too low in energy beside many of their compounds, so one that has been made can seem unstable, most of all where that element is among its competing phases.", "r²SCAN can give a metal moments that are too large, or that the real one lacks, and can choose the wrong order."], "structure": {"cell": {"a": 4.716, "b": 4.078, "c": 8.87, "beta": 101.24}, "sites": [["Sr", "2e", 0.0766, 0.25, 0.1984], ["Fe", "2e", 0.3843, 0.25, 0.6233], ["Ge", "2e", 0.4715, 0.25, 0.9112], ["Ge", "2e", 0.8233, 0.25, 0.5152]], "relaxed_in": "r²SCAN", "starting_structure": "a calculated one from the Alexandria database"}, "values": {"plasma_frequency_eV": 2.07, "rms_fermi_velocity_1e5_m_per_s": 3.0, "resistivity_times_mean_free_path_1e-16_ohm_m2": 38.9, "lowest_plasma_frequency_eV": 1.06, "highest_plasma_frequency_eV": 2.89, "resistivity_times_mean_free_path_along_best_axis_1e-16_ohm_m2": 21.3, "resistivity_times_mean_free_path_along_worst_axis_1e-16_ohm_m2": 98.5}, "ground_state": {"method": "r²SCAN", "program": "dft", "energy_above_hull_meV_per_atom": 116, "magnetic_order": "antiferromagnetic"}, "notes_on_the_results": {"notes": ["The plasma frequency is 2.89 eV along b, 1.84 at 3° from the normal to the bc plane and 1.06 at 3° from c, with a root mean square of 2.07. On their own k-mesh, these sums have 0.38 states per eV and atom at the Fermi level.", "The resistivity times λ is 21.3 × 10⁻¹⁶ Ω m² along b, 49.9 at 8° from the normal to the bc plane and 98.5 at 8° from c, with a harmonic mean of 38.9."]}, "run_times": {"this_property": ["r²SCAN single point with band energies, 5 runs (16 atoms, 252 k-points, spin-polarised): from 51 s (bands at 64 k-points) to 3.5 min (bands at 320 k-points) on 16 vCPUs (Intel Xeon), summing to 10 min.", "BoltzTraP2, band interpolation and Boltzmann transport, 3 runs (16 atoms, 14 bands): from 2 s (64 irreducible k-points) to 3 s (464 irreducible k-points) on 4 vCPUs (AMD EPYC), summing to 7 s.", "Together these used 2.7 vCPU-hours."]}}